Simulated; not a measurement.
{"material": "amorphous Ta₅₂Zr₄₈ oxide", "family": "amorphous high-κ oxides", "design": {"base": "Ta", "second": "Zr", "second_percent": 48, "third": null, "third_percent": 0, "fourth": null, "fourth_percent": 0, "nitrogen": 0}, "nominal_atomic_percent": {"O": 69.33, "Ta": 15.95, "Zr": 14.72}, "method": "One cell of this glass, which learned potentials quenched from the melt and DFT then relaxed. One cell's values scatter about the glass's. Springs kept the hot anions from pairing. So fast a quench leaves more disorder than a real glass has, and the composition may really crystallise or unmix. VASP then calculated the cells in r²SCAN+rVV10 at one k-point, without spin. A cell counts as relaxed if no force is over 0.15 eV/Å. A learned potential proposes how the ions follow a strain or a field, and directions in which it slides are pinned. That can leave one cell's modulus a fifth too high. The moduli are Voigt's averages, an upper bound. Neighbours are counted within 1.32 times the cation's usual distance to its three nearest anions, and their means are over the cations. The mean bond length averages each kind of bond's median. The formation energy is from the elements' crystals and molecules, whose runs had their own cutoff and k-meshes, with no correction. The electrons' responses are plain r²SCAN's. The spectrum is of independent electrons on a finer mesh, with the empty bands raised by HSE06's shift. Tauc's line is fitted where α is 30,000 to 200,000 per cm, and no gap is given where it ends well below the cells' lowest transitions. The index is at 633 nm, from ε∞ in a finite field, with that spectrum's dispersion.", "check_against_measurements": {"summary": "Against measurements on dense films and bulk glasses of oxides and oxynitrides, this method's mean error, and its root-mean-square error in a change, were: density 1% low and 5% (45 cases); Young's modulus 18% low and 21% (29 cases); index 1% high and 3% (34 cases); dielectric constant κ 3% low and 37% (76 cases); Tauc gap 13% low and 23% (31 cases, and 1 with no value). Over amorphous materials of all sorts, they were 1% high and 2% for 50 bond lengths, and 1% high and 13% for 53 coordination numbers. No formation energy or thermal conductivity was compared.", "properties": {"density": {"bar": "met", "least_change_taken_as_resolved": "12%"}, "Young's modulus": {"bar": "missed, with an error in a change of 21% (23% among films), against a bar of 11% and 64% for predicting no change", "least_change_taken_as_resolved": "26%"}, "refractive index": {"bar": "missed, with an error in a change of 4.1% among films, against a bar of 3.5% and 19% for predicting no change", "least_change_taken_as_resolved": "7%"}, "dielectric constant κ": {"bar": "missed, with an error in a change of 37% (45% among films), against a bar of 15% and 90% for predicting no change", "least_change_taken_as_resolved": "57%"}, "Tauc gap": {"bar": "missed, with an error in a change of 23%, against a bar of 9% and 39% for predicting no change", "least_change_taken_as_resolved": "26%"}, "mean bond length": {"bar": "missed, with an error in a change of 2.7% among films, against a bar of 2% and 22% for predicting no change", "least_change_taken_as_resolved": "4%"}, "mean coordination number": {"bar": "missed, with an error in a change of 13% (15% among films), against a bar of 10% and 69% for predicting no change", "least_change_taken_as_resolved": "17%"}}}, "known_limit": "In the comparison with measurements, five of nine films with much La or Zr had a calculated κ of 1.6 to 1.8 times the measured one, though two of LaLuO₃ had a third too little. So a rise in κ that comes from adding either may not be real.", "atoms_in_the_cell": {"O": 70, "Ta": 16, "Zr": 15}, "density_g_per_cm3": 6.778, "youngs_modulus_gpa": 112.281, "mean_coordination": 6.258, "mean_bond_length_angstrom": 2.055, "formation_energy_ev_per_atom": -3.311, "static_dielectric_constant": 20.674, "refractive_index": 2.152, "tauc_gap_ev": 4.669, "bulk_modulus_gpa": 98.184, "shear_modulus_gpa": 42.875, "electronic_dielectric_constant": 4.453, "hse06_gap_between_levels_at_gamma_ev": 4.707, "failures": [], "structure_from_the_learned_potential": {"cubic_cell_side_angstrom": 11.038, "positions_angstrom": {"O": [[6.981, 7.121, 4.985], [7.404, 3.792, 8.049], [10.643, 6.211, 7.346], [3.539, 10.025, 3.285], [2.14, 0.558, 1.665], [9.688, 3.28, 3.8], [10.247, 7.769, 1.445], [8.007, 2.228, 0.917], [10.951, 6.395, 4.704], [5.421, 4.53, 9.736], [3.336, 2.008, 3.357], [6.439, 10.161, 4.642], [5.038, 7.661, 3.256], [10.735, 0.049, 7.303], [2.291, 9.217, 7.768], [1.603, 9.78, 10.658], [3.241, 1.9, 10.554], [8.775, 1.468, 9.229], [3.837, 3.238, 5.319], [6.539, 5.744, 1.256], [1.708, 1.412, 5.757], [1.165, 3.859, 4.36], [5.155, 6.068, 7.158], [1.132, 6.848, 10.72], [8.365, 4.483, 10.896], [0.281, 3.848, 6.63], [0.338, 1.398, 3.57], [10.539, 1.975, 1.138], [8.786, 8.753, 3.619], [5.281, 8.266, 0.437], [5.377, 2.735, 1.481], [4.28, 8.173, 5.7], [6.74, 6.742, 9.732], [1.688, 5.54, 2.65], [6.351, 2.0, 10.117], [8.938, 6.066, 2.937], [9.148, 8.313, 6.192], [9.286, 0.556, 4.663], [7.888, 8.218, 0.665], [8.231, 8.841, 8.868], [6.94, 10.506, 10.338], [2.389, 0.903, 8.054], [2.722, 3.603, 1.619], [1.691, 4.083, 10.297], [7.911, 10.944, 7.284], [8.106, 6.15, 7.713], [9.065, 2.679, 6.357], [8.75, 5.096, 5.421], [10.745, 5.007, 1.127], [7.89, 10.911, 1.858], [2.756, 3.36, 7.812], [10.52, 10.55, 2.216], [2.208, 6.573, 7.496], [4.484, 5.161, 3.023], [3.466, 6.126, 0.758], [9.591, 6.709, 9.926], [5.446, 8.827, 8.498], [3.04, 5.622, 5.021], [10.319, 3.865, 9.105], [10.885, 8.798, 8.626], [5.012, 1.668, 7.792], [6.267, 4.561, 4.851], [7.463, 2.267, 3.391], [4.931, 0.31, 1.213], [0.433, 1.469, 9.865], [3.848, 0.086, 5.737], [1.332, 9.982, 5.136], [3.341, 7.773, 9.614], [6.666, 2.096, 5.951], [9.804, 10.28, 10.827]], "Ta": [[1.444, 10.661, 6.866], [7.638, 3.29, 4.907], [8.781, 6.919, 4.756], [6.486, 8.637, 9.993], [2.998, 4.084, 3.622], [3.667, 1.807, 1.427], [1.578, 8.307, 9.608], [5.001, 6.795, 1.589], [4.627, 9.739, 4.71], [6.643, 0.793, 0.595], [1.687, 5.329, 0.701], [9.178, 9.224, 1.774], [9.509, 7.452, 8.256], [6.406, 5.424, 8.411], [1.988, 2.478, 9.341], [3.581, 2.015, 6.685]], "Zr": [[1.241, 5.566, 6.09], [8.284, 10.117, 5.415], [0.467, 0.191, 0.538], [10.756, 5.008, 3.203], [10.847, 2.308, 5.317], [2.019, 0.384, 3.803], [5.102, 6.182, 4.803], [9.252, 1.404, 2.69], [9.604, 2.801, 10.566], [9.376, 10.592, 8.864], [7.029, 1.718, 7.908], [9.465, 4.419, 7.446], [6.478, 3.819, 0.244], [3.841, 7.693, 7.677], [8.842, 6.335, 0.738]]}}, "structure_relaxed_by_dft": {"cubic_cell_side_angstrom": 10.966, "positions_angstrom": {"O": [[6.919, 7.12, 4.979], [7.264, 4.05, 8.014], [10.523, 6.345, 7.149], [3.227, 9.727, 3.247], [2.113, 0.464, 1.669], [9.575, 3.246, 3.851], [10.342, 7.709, 1.406], [8.099, 2.178, 0.841], [10.855, 6.322, 4.647], [5.438, 4.813, 9.8], [3.265, 1.918, 3.361], [6.289, 10.105, 4.471], [4.891, 7.666, 3.37], [10.58, 0.607, 7.049], [2.194, 8.93, 7.681], [1.333, 9.511, 10.514], [3.267, 1.713, 10.504], [8.836, 1.884, 9.095], [3.84, 3.186, 5.275], [6.262, 5.601, 1.453], [1.715, 1.331, 5.761], [1.11, 3.822, 4.478], [5.045, 5.838, 7.06], [1.156, 6.504, 10.616], [8.363, 4.524, 0.335], [0.173, 3.78, 6.819], [0.284, 1.386, 3.653], [10.62, 2.003, 1.123], [8.704, 8.725, 3.56], [5.374, 8.083, 0.479], [5.433, 2.561, 1.398], [4.27, 8.123, 5.848], [7.478, 6.558, 9.952], [1.634, 5.358, 2.608], [6.366, 2.045, 10.019], [8.876, 6.034, 2.933], [9.121, 8.493, 6.003], [9.107, 0.636, 4.628], [8.053, 8.177, 0.581], [8.201, 8.982, 8.744], [6.689, 10.38, 10.296], [2.447, 0.629, 7.978], [2.799, 3.477, 1.598], [1.444, 3.72, 10.216], [7.843, 0.098, 7.26], [8.053, 6.435, 7.571], [8.83, 2.74, 6.401], [8.655, 5.081, 5.427], [10.698, 4.817, 1.068], [7.892, 10.817, 1.797], [2.791, 3.125, 7.712], [10.525, 10.496, 2.191], [2.122, 6.309, 7.684], [4.31, 5.168, 3.087], [3.446, 5.944, 0.69], [10.239, 7.485, 9.541], [5.68, 7.702, 8.665], [2.949, 5.57, 5.078], [9.842, 4.705, 9.367], [10.826, 9.339, 8.037], [4.996, 1.44, 7.756], [6.252, 4.574, 4.625], [7.395, 2.232, 3.292], [4.95, 0.186, 1.359], [0.4, 1.285, 9.616], [3.813, 0.003, 5.485], [1.137, 9.85, 5.186], [3.177, 7.762, 9.642], [6.447, 2.19, 5.877], [9.678, 10.362, 10.694]], "Ta": [[1.221, 10.459, 6.922], [7.564, 3.275, 4.814], [8.708, 6.87, 4.607], [6.728, 8.451, 10.144], [2.922, 3.982, 3.664], [3.662, 1.635, 1.464], [1.343, 8.066, 9.418], [4.833, 6.69, 1.678], [4.536, 9.427, 4.502], [6.607, 0.826, 0.616], [1.741, 5.036, 0.664], [9.219, 9.152, 1.789], [9.408, 7.78, 7.804], [6.372, 5.718, 8.463], [2.066, 2.217, 9.195], [3.658, 1.788, 6.511]], "Zr": [[1.185, 5.444, 6.119], [8.051, 10.193, 5.365], [0.489, 0.17, 0.452], [10.636, 4.924, 3.194], [10.706, 2.158, 5.482], [1.942, 0.28, 3.848], [5.043, 6.107, 4.903], [9.244, 1.427, 2.64], [9.661, 3.065, 10.632], [9.394, 10.91, 8.753], [6.966, 1.933, 7.853], [9.297, 4.558, 7.42], [6.478, 3.884, 0.319], [3.743, 7.454, 7.757], [9.412, 6.344, 0.082]]}}, "run_times": ["melt and quench on the learned potential PET-MAD-S 1.6 (with VASP's single points, to correct its pressure), 5 runs (101 atoms): 7,690 to 8,690 s each on 4 vCPUs (AMD EPYC).", "r²SCAN+rVV10 relaxation in VASP, 6 runs (98 to 101 atoms): 321 to 1,819 s each on 16 vCPUs (AMD EPYC, Intel Xeon).", "r²SCAN response to a field in VASP, 4 runs (98 to 101 atoms): 997 to 5,003 s each on 16 vCPUs (AMD EPYC, Intel Xeon).", "r²SCAN+rVV10 force constants in VASP, 4 runs (98 to 101 atoms): 647 to 770 s each on 16 vCPUs (AMD EPYC).", "r²SCAN+rVV10 elastic constants in VASP, 6 runs (98 to 101 atoms): 708 to 1,692 s each on 16 vCPUs (AMD EPYC, Intel Xeon).", "HSE06 levels in VASP, 4 runs (98 to 101 atoms): 183 to 299 s each on 16 vCPUs (AMD EPYC, Intel Xeon).", "r²SCAN optical spectrum in VASP, 4 runs (98 to 101 atoms): 492 to 1,170 s each on 16 vCPUs (AMD EPYC).", "melt and quench on the learned potential PET-MAD-S 1.6 (98 atoms): 4,471 s on 4 vCPUs (Intel Xeon)."]}